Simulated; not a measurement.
{"subject": "Diffusion of one Pd adatom at an A step (with a square microfacet) of Ag(111)", "series": ["Adatoms at an A step (with a square microfacet) of Ag(111), in which the adatom changes", "Pd adatoms at an A step (with a square microfacet) of metals' close-packed faces, in which the substrate's metal changes"], "substrate": "The cell has Ag₈₀ and one adatom, in 11.53 × 11.89 Å at 90°, and is 24.9 Å high. It was cut from the fcc crystal (a = 4.077 Å in r²SCAN+rVV10), with close-packed rows along x, and its lowest 40 atoms are held. The slab is the vicinal (3 2 2) face, whose straight steps have no kinks and lie only four or five rows apart. The clean slab was relaxed in each semilocal method, also from one random shake, which found nothing lower by over 0.02 eV. No other reconstruction was tried, whatever the real face does.", "method": {"r²SCAN+rVV10": "Plane-wave PAW in the DFT code, with a cutoff of 450 eV (the middle of a smooth one), 3 × 3 k-points centred on Γ, Gaussian smearing of 0.15 eV extrapolated to zero, and a dipole correction. Sites and saddles were run without spin, unless a test of each found a lower magnetic state. Each site and saddle is converged to 0.03 eV/Å on DFT's own forces, and each saddle's DFT curvature along its path is negative or nearly zero, unless a doubt says otherwise. Forces had an SCF tolerance of 1e-6 eV an atom, which is looser than the default. Each energy had the default, and the program's search for lower electronic states.", "PBEsol": "Converged in the same way at its own lattice constant (-0.6%), with a cutoff of 420 eV. Its points began at r²SCAN+rVV10's, and it had no search of its own for other sites or paths.", "RPBE": "Converged in the same way at its own lattice constant (+3.3%), with a cutoff of 420 eV. Its points began at r²SCAN+rVV10's, and it had no search of its own for other sites or paths.", "search": "The learned potential PET-MAD-S v1.6.0, corrected to this case's 26 r²SCAN+rVV10 points, proposed the structures. From 19 unlike places it found 6 sites and traced 5 paths between sites, and 3 exchanges with one surface atom, of which DFT followed the lowest if it came within about 0.6 eV of the hops. Every energy here is DFT's, but which sites a saddle joins, and the stability of each point in other directions, rest on that corrected potential.", "left_out": "The energies have no zero-point or thermal part, and no spin–orbit coupling. The cell is neutral, and the surface has no defects but those named."}, "known_errors": ["Against 5 measured barriers along steps, r²SCAN+rVV10's median error is 35% (0.27 eV), and against 10 measured Ehrlich–Schwoebel barriers it is 0.15 eV (120% of their mean size), with 0.68 eV the worst. PBEsol's are 39% and 136%, and RPBE's 30% and 98%. Always guessing the median measured value would err by 18% and 0.05 eV (44%), so both miss our marks. It was noticed afterwards that one measured descent probably counts from a trap at the step's brink. Counted so, r²SCAN+rVV10's median error falls to 0.10 eV (85%), which still misses. Real steps have kinks, at which descent can be easier. On flat faces, mostly of metals, r²SCAN+rVV10's barriers have a median error of 26% against 87 measurements, which misses our mark of 20%.", "Against 26 measured adsorption energies of metal atoms, nearly all on metals, r²SCAN+rVV10's median error is 26% (0.53 eV; always guessing the measured median gives 15%), and it binds too strongly in 21. That misses our mark of 10%.", "A harder search from other starts, begun on another potential, was made for 7 random cases of this sort (1 slower one had not ended, and may do worse). It changed none of 27 barriers by over 0.03 eV, and 1 more had a value in only one of the searches. Rearranged structures are only met by chance, and it met one over 0.1 eV below the usual search's lowest in none of those cases.", "In 4 random cases at steps, one more layer with a finer k-mesh and more vacuum changed barriers by a mean of 0.02 eV (4% of their mean size) and at most 0.05 eV, and adsorption energies by a mean of 0.01 eV (1% or less of their mean size) and at most 0.01 eV. It changed one case's Ehrlich–Schwoebel barriers by more, from +0.09 to -0.06 eV by a hop, and from -0.07 to -0.16 by exchange. Wider terraces weren't tried. "], "meanings": "An adsorption energy is from the clean slab and the free atom, and is negative where the atom binds. The terrace's hop runs along the step, between the first and second rows behind the edge's own. A barrier for descending counts from the lowest site at the brink, or from the terrace's if the brink has none. An Ehrlich–Schwoebel barrier is the descent's saddle less that of the terrace's hop. In an exchange the adatom takes the place of an atom of the edge, and pushes it out to the step's foot. Exchange on the terrace and along the foot isn't covered, though on some (100) faces it is the terrace's easier move.", "energies_eV": {"barrier for hopping on the terrace": {"r²SCAN+rVV10": 0.068, "PBEsol": 0.07, "RPBE": 0.052}, "barrier for hopping along the step's foot": {"r²SCAN+rVV10": 0.453, "PBEsol": 0.491, "RPBE": 0.385}, "barrier for descending by a hop": {"r²SCAN+rVV10": 0.761, "PBEsol": 0.763, "RPBE": 0.597}, "Ehrlich–Schwoebel barrier, by a hop": {"r²SCAN+rVV10": 0.679, "PBEsol": 0.671, "RPBE": 0.505}, "barrier for descending by exchange": {"r²SCAN+rVV10": 0.166, "PBEsol": 0.213, "RPBE": 0.172}, "Ehrlich–Schwoebel barrier, by exchange": {"r²SCAN+rVV10": 0.084, "PBEsol": 0.121, "RPBE": 0.08}, "energy at the step's foot, from the terrace": {"r²SCAN+rVV10": -0.874, "PBEsol": -0.866, "RPBE": -0.626}, "adsorption energy at the step's foot": {"r²SCAN+rVV10": -3.945, "PBEsol": -3.859, "RPBE": -2.697}}, "agreement_between_methods": ["The barrier for hopping along the step's foot spans 0.106 eV among these 3 methods, or 24% of their mean size.", "The adsorption energy at the step's foot spans 1.248 eV among these 3 methods, or 36% of their mean size.", "Of descent by a hop and descent by exchange, descent by exchange is lower in r²SCAN+rVV10, PBEsol and RPBE.", "They agree on the sign of each energy that more than one of them gives."], "rates_per_second": {"about": "At 25, 100, 250 and 400 °C, for crossing one copy of that saddle from the site that its barrier counts from, by transition-state theory with no tunnelling or recrossing. Every method takes r²SCAN+rVV10's prefactors, which treat the adatom alone, on a held slab, as a quantum harmonic oscillator. The prefactors haven't been checked against measurements, and an error of 0.1 eV in a barrier changes a rate 49-fold at 25 °C and 5.6-fold at 400 °C.", "hopping on the terrace": {"prefactor": "2.0e12, 2.0e12, 2.0e12, 2.0e12 (from vibrations of 2.2, 2.5 and 4.5 THz at the site, and 2.9 and 4.5 THz across the saddle)", "note": "The barrier is under 3 kT from 25 °C in r²SCAN+rVV10, PBEsol and RPBE. The motion is then no longer by separate hops, and the rate is only a scale.", "r²SCAN+rVV10": "1.4e11, 2.4e11, 4.3e11, 6.1e11", "PBEsol": "1.3e11, 2.2e11, 4.1e11, 5.9e11", "RPBE": "2.6e11, 3.9e11, 6.2e11, 8.0e11", "fastest_over_slowest": "2, 1.8, 1.5, 1.4"}, "hopping along the step's foot": {"prefactor": "3.2e12, 3.1e12, 3.1e12, 3.1e12 (from vibrations of 3.0, 3.3 and 3.9 THz at the site, and 2.9 and 4.4 THz across the saddle)", "r²SCAN+rVV10": "6.9e4, 2.4e6, 1.4e8, 1.3e9", "PBEsol": "1.6e4, 7.3e5, 5.8e7, 6.6e8", "RPBE": "9.8e5, 2.0e7, 6.1e8, 4.1e9", "fastest_over_slowest": "62, 27, 10, 6.2"}, "descending by a hop": {"prefactor": "1.5e12, 1.5e12, 1.5e12, 1.5e12 (from vibrations of 1.4, 3.3 and 4.4 THz at the site, and 3.1 and 4.3 THz across the saddle)", "r²SCAN+rVV10": "2.1e-1, 8.1e1, 7.1e4, 3.1e6", "PBEsol": "1.9e-1, 7.6e1, 6.8e4, 3.0e6", "RPBE": "1.2e2, 1.3e4, 2.7e6, 5.2e7", "fastest_over_slowest": "6.4e2, 1.7e2, 40, 17"}, "descending by exchange": {"prefactor": "2.0e12, 2.0e12, 2.0e12, 2.0e12 (assumed to be that for hopping on the terrace, so these rates may be tenfold off or more)", "note": "The barrier is under 3 kT from 400 °C in r²SCAN+rVV10 and RPBE. The motion is then no longer by separate hops, and the rate is only a scale.", "r²SCAN+rVV10": "3.1e9, 1.1e10, 4.9e10, 1.1e11", "PBEsol": "4.9e8, 2.6e9, 1.7e10, 5.0e10", "RPBE": "2.4e9, 9.3e9, 4.3e10, 1.0e11", "fastest_over_slowest": "6.2, 4.3, 2.8, 2.2"}}, "sites_and_saddles_in_r²SCAN+rVV10": {"terrace site": {"nearest_neighbours_A": "1 Ag at 2.61, 1 Ag at 2.62, 1 Ag at 2.64", "distance_beyond_the_edge's_row_A": -4.18, "height_over_the_edge's_row_A": 2.03, "most_displaced_atom_of_the_slab": "Ag, by 0.09 Å", "adatom's_Bader_charge_e": -0.17, "adatom's_Hirshfeld_moment_muB": 0.0, "change_in_the_work_function_eV": -0.06, "atoms_around_the_adatom_A": "Pd 0.00 0.00 0.00; Ag 1.51 0.35 -2.11; Ag -1.51 0.35 -2.11; Ag 0.00 -2.14 -1.56; Ag 0.00 2.73 -2.46; Ag 2.87 -2.07 -1.53; Ag -2.87 -2.07 -1.53"}, "saddle on the terrace": {"energy_over_the_terrace_site_eV": 0.068, "nearest_neighbours_A": "2 Ag at 2.59, 1 Ag at 2.76", "distance_beyond_the_edge's_row_A": -3.5, "height_over_the_edge's_row_A": 2.03, "most_displaced_atom_of_the_slab": "Ag, by 0.17 Å", "adatom's_Bader_charge_e": -0.18, "adatom's_Hirshfeld_moment_muB": 0.0, "change_in_the_work_function_eV": -0.05, "adatom's_rough_share_of_the_motion_along_the_path": 0.73, "atoms_around_the_adatom_A": "Pd 0.00 0.00 0.00; Ag -0.48 1.08 -2.30; Ag 1.10 -1.54 -1.77; Ag -1.81 -1.36 -1.58; Ag 2.38 0.96 -2.07; Ag -0.42 -3.84 -1.28; Ag -3.32 1.01 -2.17"}, "site at the brink": {"energy_over_the_terrace_site_eV": -0.014, "nearest_neighbours_A": "2 Ag at 2.58, 1 Ag at 2.81, 1 Ag at 2.96", "distance_beyond_the_edge's_row_A": -1.15, "height_over_the_edge's_row_A": 1.88, "most_displaced_atom_of_the_slab": "Ag, by 0.37 Å", "adatom's_Bader_charge_e": -0.2, "adatom's_Hirshfeld_moment_muB": 0.0, "change_in_the_work_function_eV": -0.01, "atoms_around_the_adatom_A": "Pd 0.00 0.00 0.00; Ag -0.96 1.04 -2.15; Ag 0.68 -1.85 -1.67; Ag 1.90 0.83 -1.90; Ag -2.17 -1.38 -1.48; Ag 3.49 -1.52 -1.60"}, "saddle of the descent by a hop": {"energy_over_the_terrace_site_eV": 0.747, "nearest_neighbours_A": "2 Ag at 2.56", "distance_beyond_the_edge's_row_A": 1.05, "height_over_the_edge's_row_A": 1.72, "most_displaced_atom_of_the_slab": "Ag, by 0.11 Å", "adatom's_Bader_charge_e": -0.12, "adatom's_Hirshfeld_moment_muB": 0.0, "change_in_the_work_function_eV": 0.01, "adatom's_rough_share_of_the_motion_along_the_path": 0.94, "atoms_around_the_adatom_A": "Pd 0.00 0.00 0.00; Ag -1.54 0.68 -1.92; Ag 1.54 0.68 -1.93; Ag 0.00 3.05 -2.24; Ag -1.44 -1.53 -3.68; Ag 1.44 -1.53 -3.69"}, "saddle of the descent by exchange": {"energy_over_the_terrace_site_eV": 0.152, "nearest_neighbours_A": "1 Ag at 2.58, 1 Ag at 2.61, 1 Ag at 2.72, 1 Ag at 2.81", "distance_beyond_the_edge's_row_A": -0.74, "height_over_the_edge's_row_A": 1.42, "most_displaced_atom_of_the_slab": "Ag, by 1.29 Å, with its neighbours 1 Pd at 2.58, 1 Ag at 2.60, 1 Ag at 2.70, 1 Ag at 2.89, 1 Ag at 3.04 Å", "adatom's_Bader_charge_e": -0.22, "adatom's_Hirshfeld_moment_muB": 0.0, "change_in_the_work_function_eV": 0.04, "adatom's_rough_share_of_the_motion_along_the_path": 0.34, "atoms_around_the_adatom_A": "Pd 0.00 0.00 0.00; Ag -0.93 -2.12 -1.13; Ag 1.19 1.54 -1.74; Ag -1.72 1.37 -1.61; Ag 2.39 -0.93 -1.15; Ag -3.34 -0.92 -1.16; Ag 1.08 -0.77 -3.58; Ag -1.74 -0.78 -3.56"}, "site at the step's foot": {"energy_over_the_terrace_site_eV": -0.874, "nearest_neighbours_A": "2 Ag at 2.66, 2 Ag at 2.73, 1 Ag at 2.78", "distance_beyond_the_edge's_row_A": 2.37, "height_over_the_edge's_row_A": -0.16, "most_displaced_atom_of_the_slab": "Ag, by 0.11 Å", "adatom's_Bader_charge_e": -0.21, "adatom's_Hirshfeld_moment_muB": 0.0, "change_in_the_work_function_eV": 0.03, "atoms_around_the_adatom_A": "Pd 0.00 0.00 0.00; Ag 1.50 0.14 -2.19; Ag -1.51 0.14 -2.19; Ag 1.46 2.30 -0.27; Ag -1.46 2.30 -0.27; Ag 0.00 -2.27 -1.61; Ag 0.00 2.58 -2.69; Ag 2.88 -2.29 -1.65; Ag -2.88 -2.29 -1.65"}, "saddle along the step's foot": {"energy_over_the_terrace_site_eV": -0.421, "nearest_neighbours_A": "1 Ag at 2.57, 3 Ag at 2.77", "distance_beyond_the_edge's_row_A": 2.95, "height_over_the_edge's_row_A": -0.2, "most_displaced_atom_of_the_slab": "Ag, by 0.27 Å", "adatom's_Bader_charge_e": -0.19, "adatom's_Hirshfeld_moment_muB": 0.0, "change_in_the_work_function_eV": 0.01, "adatom's_rough_share_of_the_motion_along_the_path": 0.81, "atoms_around_the_adatom_A": "Pd 0.00 0.00 0.00; Ag 0.00 0.76 -2.45; Ag 1.43 -1.70 -1.66; Ag -1.43 -1.70 -1.65; Ag 0.00 2.75 -0.38; Ag 2.86 0.70 -2.14; Ag -2.87 0.70 -2.14; Ag 2.87 2.88 -0.35; Ag -2.88 2.88 -0.35"}}, "clean_surface": {"work_function_eV": {"r²SCAN+rVV10": 4.37, "PBEsol": 4.47, "RPBE": 4.13}}, "free_atom": {"moment_muB": {"r²SCAN+rVV10": 0.0, "PBEsol": 0.0, "RPBE": 0.0}}, "run_times": ["r²SCAN+rVV10 relaxation of a bulk metal in the DFT code (1 atoms): 8 s on 8 vCPUs (AMD EPYC).", "r²SCAN+rVV10 relaxation of a clean slab (80 atoms): 582 s on 16 vCPUs (AMD EPYC).", "search for sites and paths on the learned potential PET-MAD-S v1.6.0 (81 atoms): 477 s on 8 vCPUs (Intel Xeon).", "r²SCAN+rVV10 single points that steer the search in the DFT code, 7 runs (81 atoms): 16 to 24 s each on one H100.", "search for sites and paths on the learned potential PET-MAD-S v1.6.0, corrected to the DFT points so far, 3 runs (81 atoms): 156 to 318 s each on 8 vCPUs (AMD EPYC, Intel Xeon).", "r²SCAN+rVV10 points that settle a minimum, and its search for lower states, in the DFT code, 4 runs (81 atoms): 41 to 50 s each on one H100.", "r²SCAN+rVV10 points that settle a saddle, and its search for lower states, in the DFT code, 4 runs (81 atoms): 44 to 50 s each on one H100.", "r²SCAN+rVV10 single point of a clean slab, with the search for lower states, in the DFT code (80 atoms): 479 s on 16 vCPUs (AMD EPYC).", "r²SCAN+rVV10 states of a free atom in the DFT code (1 atoms): 108 s on 8 vCPUs (AMD EPYC).", "r²SCAN+rVV10 single points for the adatom's vibrations in the DFT code, 6 runs (81 atoms): 25 to 32 s each on one H100.", "PBEsol relaxation of a bulk metal in the DFT code (1 atoms): 8 s on 8 vCPUs (AMD EPYC).", "PBEsol relaxation of a clean slab, 2 runs (80 atoms): 45 to 281 s each on 16 vCPUs (AMD EPYC).", "PBEsol single point of a clean slab, with the search for lower states, in the DFT code (80 atoms): 314 s on 16 vCPUs (AMD EPYC).", "PBEsol states of a free atom in the DFT code (1 atoms): 14 s on 8 vCPUs (AMD EPYC).", "PBEsol points that settle a minimum, and its search for lower states, in the DFT code, 3 runs (81 atoms): 31 to 46 s each on one H100.", "PBEsol points that settle a saddle, and its search for lower states, in the DFT code, 4 runs (81 atoms): 34 to 45 s each on one H100.", "RPBE relaxation of a bulk metal in the DFT code (1 atoms): 8 s on 8 vCPUs (AMD EPYC).", "RPBE relaxation of a clean slab, 2 runs (80 atoms): 29 to 292 s each on 16 vCPUs (AMD EPYC).", "RPBE single point of a clean slab, with the search for lower states, in the DFT code (80 atoms): 360 s on 16 vCPUs (AMD EPYC).", "RPBE states of a free atom in the DFT code (1 atoms): 18 s on 8 vCPUs (AMD EPYC).", "RPBE points that settle a minimum, and its search for lower states, in the DFT code, 3 runs (81 atoms): 33 to 40 s each on one H100.", "RPBE points that settle a saddle, and its search for lower states, in the DFT code, 4 runs (81 atoms): 41 to 46 s each on one H100."]}